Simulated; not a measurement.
{"formula": "SrRhPdSi2", "space_group": "I-4m2", "property": "relaxed structure and formation energy", "method": {"name": "r²SCAN", "program": "dft", "known_error": "On alloys and other crystals with few anions or none in our tests, it missed measured formation enthalpies by 0.05 eV per atom and volumes by 1.5% on average. Its competing phases and elements may have used any of our builds. Put on one zero, their energies agreed within 0.13 meV per atom in nine of ten, but about one magnetic run in fifty ended in another state."}, "notes": ["A learned potential took the relaxation's first steps, and DFT finished it. No distortion of lower symmetry was looked for, except any that an order of spins or orbitals brings, so the crystal may be unstable against one.", "The hull is built from a list of measured and predicted phases of these elements, in the same method. Most of those were relaxed by a learned potential and then loosely by DFT, which in a few left the potential's cell as it was.", "In our tests the cohesive energies of 22 transition metals missed by 0.4 eV per atom on average, and a compound carries its elements' errors in proportion.", "The states at the Fermi level are averaged over about 0.1 eV.", "Our list of phases has no other structure of this formula, so none was compared."], "structure": {"cell": {"a": 4.198, "c": 10.264}, "sites": [["Sr", "2a", 0, 0, 0], ["Rh", "2c", 0, 0.5, 0.25], ["Pd", "2d", 0, 0.5, 0.75], ["Si", "4e", 0, 0, 0.3705]], "relaxed_in": "r²SCAN", "before_relaxation": {"source": "a calculated one from the Open Quantum Materials Database", "space_group": "I-4m2", "cell": {"a": 4.236, "c": 10.202}, "sites": [["Sr", "2a", 0, 0, 0], ["Rh", "2c", 0, 0.5, 0.25], ["Pd", "2d", 0, 0.5, 0.75], ["Si", "4e", 0, 0, 0.3718]]}}, "values": {"formation_energy_eV_per_atom": -0.828, "energy_above_hull_meV_per_atom": 45, "cohesive_energy_eV_per_atom": 4.96, "band_gap_eV": 0.0, "states_at_fermi_level_per_eV_per_atom": 0.58, "unenhanced_sommerfeld_coefficient_mJ_per_K2_per_mol_of_atoms": 1.37, "density_g_per_cm3": 6.48, "volume_Å3_per_atom": 18.09, "magnetic_order": "none", "dimensions_of_bonding": 3, "is_polar": false, "nearest_neighbours_Å": {"Pd–Si": 2.44, "Rh–Si": 2.44, "Sr–Si": 3.25}, "neighbours": {"Sr": "8 Si at 3.25 Å, 4 Rh at 3.32 Å and 4 Pd at 3.32 Å [2 more Si at 3.80 Å]", "Rh": "4 Si at 2.44 Å, 4 Pd at 2.97 Å and 4 Sr at 3.32 Å", "Pd": "4 Si at 2.44 Å, 4 Rh at 2.97 Å and 4 Sr at 3.32 Å", "Si": "2 Rh at 2.44 Å, 2 Pd at 2.44 Å, 1 Si at 2.66 Å and 4 Sr at 3.25 Å [1 more Sr at 3.80 Å]"}, "lowest_mixture_of_other_formulas": [{"formula": "SrPd2Si2", "space_group": "I4/mmm", "share_of_atoms": 0.5, "formation_energy_eV_per_atom": -0.763, "structure_is_from": "the Materials Project"}, {"formula": "SrRh2Si2", "space_group": "I4/mmm", "share_of_atoms": 0.5, "formation_energy_eV_per_atom": -0.983, "structure_is_by_analogy": true}], "energy_above_that_mixture_meV_per_atom": 45}, "notes_on_the_results": {"notes": ["The formation energy is relative to fcc Sr (ferromagnetic in r²SCAN, unlike the real metal; the moments lower that metal by about 8 meV per Sr atom), fcc Rh, fcc Pd (ferromagnetic in r²SCAN, unlike the real metal; the moments lower that metal by about 10 meV per Pd atom) and diamond Si.", "No lower state came from starting with parallel or opposed spins."]}, "run_times": {"relaxation_and_ground_state": ["The learned potential PET-MAD, first guess at the structure, which DFT may not use (5 atoms): 14 s on 4 vCPUs (Intel Xeon).", "r²SCAN single point, 10 runs: from 6 s (5 atoms, 400 k-points, light settings) to 21 s (10 atoms, 200 k-points, spin-polarised, light settings) on 4 vCPUs (AMD EPYC), summing to 1.8 min.", "r²SCAN single point (10 atoms, 288 k-points, spin-polarised, light settings): 16 s on 16 vCPUs (AMD EPYC).", "r²SCAN relaxation, 2 runs (5 atoms, 5 steps): 12 s (400 k-points) and 20 s (972 k-points) on 4 vCPUs (AMD EPYC).", "r²SCAN single point with band energies (5 atoms, 512 k-points, bands at 210 k-points): 19 s on 4 vCPUs (AMD EPYC).", "Together these used 16 vCPU-minutes."]}}